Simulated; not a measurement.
{"formula": "BeSO4", "space_group": "I-4", "property": "Bader charges", "method": {"name": "r²SCAN, with Bader's analysis of the density", "program": "our DFT code", "known_error": "In our tests on over 100 crystals, our DFT code's and VASP's mean charges of an element differed by 0.01 e in the median, and by about 0.3 e at most, in perchlorates, where our DFT code's match a calculation with all the electrons."}, "notes": ["A Bader charge is not an oxidation state: in a salt it's usually smaller, and in an alloy it also counts how the atoms share the space.", "Our own script averages the atoms' charges, and gives any maximum of the density on a bond between two like atoms of a non-metal or metalloid to those atoms.", "The remaining notes are on the crystal's structure and ground state.", "The gap in r²SCAN is typically 20 to 30% too narrow, by our tests."], "values": {"mean_charges_e": {"Be": 1.78, "S": 4.17, "O": -1.49}, "mean_basin_volumes_Å3": {"Be": 1.4, "S": 3.3, "O": 16.2}}, "structure": {"cell": {"a": 4.494, "c": 6.913}, "sites": [["Be", "2a", 0, 0, 0], ["S", "2c", 0, 0.5, 0.25], ["O", "8g", 0.1371, 0.2665, 0.13]], "relaxed_in": "r²SCAN", "starting_structure": "a measured one from the Crystallography Open Database"}, "ground_state": {"method": "r²SCAN", "program": "our DFT code", "energy_above_hull_meV_per_atom": 0, "magnetic_order": "none"}, "run_times": {"this_property": ["Our DFT code, r²SCAN single point with Bader charges (6 atoms, 576 k-points): 7 s on 4 vCPUs (AMD EPYC)."]}}